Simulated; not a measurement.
{"formula": "Sn2P3O10", "space_group": "P2_1/m", "property": "electric field gradients and quadrupole couplings", "method": {"name": "r²SCAN", "program": "dft", "known_error": "In our tests on 74 crystals, 83 quadrupole couplings of various elements lay typically 10% from the measured ones, and within 25% four times in five, though small ones can be far off."}, "notes": ["The gradients are for atoms at rest. Vzz is the tensor's principal value of largest size. A coupling is the size of eQVzz/h, for the isotope's tabulated quadrupole moment Q (Stone, IAEA, INDC(NDS)-0833, 2021). A site's number counts its element's sites in the structure's order.", "Spin–orbit coupling is left out, which can move the gradients at and beside Sn. In our tests it moved some heavy elements' by next to nothing, and Bi's in Bi₂Se₃ by over half."], "caution": "Some of these results are doubtful; see the notes after them.", "values": {"sites": {"Sn": {"Vzz_1e21_V_per_m2": -15.7, "asymmetry": 0.43}, "P1": {"Vzz_1e21_V_per_m2": -5.45, "asymmetry": 0.39}, "P2": {"Vzz_1e21_V_per_m2": 4.9, "asymmetry": 0.33}, "P3": {"Vzz_1e21_V_per_m2": 5.79, "asymmetry": 0.33}, "O1": {"Vzz_1e21_V_per_m2": 7.43, "asymmetry": 0.71, "Vzz_axis": "towards a neighbouring P", "isotope": "17O", "quadrupole_coupling_size_MHz": 4.6, "highest_NQR_line_MHz": 1.28}, "O2": {"Vzz_1e21_V_per_m2": 14.3, "asymmetry": 0.29, "Vzz_axis": "at 18° to its shortest bond (to P)", "isotope": "17O", "quadrupole_coupling_size_MHz": 8.87, "highest_NQR_line_MHz": 2.62}, "O3": {"Vzz_1e21_V_per_m2": 14.1, "asymmetry": 0.36, "Vzz_axis": "at 20° to its shortest bond (to P)", "isotope": "17O", "quadrupole_coupling_size_MHz": 8.74, "highest_NQR_line_MHz": 2.56}, "O4": {"Vzz_1e21_V_per_m2": -8.76, "asymmetry": 0.79, "Vzz_axis": "at 89° to its shortest bond (to P)", "isotope": "17O", "quadrupole_coupling_size_MHz": 5.42, "highest_NQR_line_MHz": 1.49}, "O5": {"Vzz_1e21_V_per_m2": 10.4, "asymmetry": 0.41, "Vzz_axis": "at 15° to its shortest bond (to P)", "isotope": "17O", "quadrupole_coupling_size_MHz": 6.42, "highest_NQR_line_MHz": 1.87}, "O6": {"Vzz_1e21_V_per_m2": 11.1, "asymmetry": 0.24, "Vzz_axis": "at 16° to its shortest bond (to P)", "isotope": "17O", "quadrupole_coupling_size_MHz": 6.9, "highest_NQR_line_MHz": 2.05}, "O7": {"Vzz_1e21_V_per_m2": 10.4, "asymmetry": 0.12, "Vzz_axis": "towards a neighbouring P", "isotope": "17O", "quadrupole_coupling_size_MHz": 6.45, "highest_NQR_line_MHz": 1.93}}}, "structure": {"cell": {"a": 5.062, "b": 9.355, "c": 9.284, "beta": 102.98}, "sites": [["Sn", "4f", 0.0477, 0.0401, 0.3451], ["P", "2e", 0.2522, 0.25, 0.8571], ["P", "2e", 0.4509, 0.25, 0.187], ["P", "2e", 0.5017, 0.25, 0.5941], ["O", "2e", 0.2176, 0.25, 0.491], ["O", "2e", 0.4498, 0.25, 0.0147], ["O", "2e", 0.4752, 0.25, 0.7629], ["O", "2e", 0.7552, 0.25, 0.2592], ["O", "4f", 0.0923, 0.1133, 0.8339], ["O", "4f", 0.3085, 0.1139, 0.217], ["O", "4f", 0.3545, 0.6139, 0.4267]], "relaxed_in": "r²SCAN", "starting_structure": "a calculated one from the Materials Project"}, "ground_state": {"method": "r²SCAN", "program": "dft", "energy_above_hull_meV_per_atom": 103, "magnetic_order": "none"}, "notes_on_the_results": {"notes": ["By Löwdin's projections, O2's p orbital along the axis of Vzz holds 1.47 electrons, and the two across it 1.81 each on average; O3's p orbital along the axis of Vzz holds 1.48 electrons, and the two across it 1.82 each on average; O6's p orbital along the axis of Vzz holds 1.51 electrons, and the two across it 1.79 each on average. These counts move charge from anions to cations, so they compare only between sites with like neighbours, and to about 0.03 electron. In our tests such counts followed large changes of a gradient, but not always those of about 10%.", "At Sn, P1, P2 and P3, a coarser mesh of k-points may change the gradient by up to a quarter, or by 0.04 × 10²¹ V/m² where it is small.", "The remaining notes are on the crystal's structure and ground state.", "Learned potentials relaxed some other structures of this formula and put them higher, and DFT didn't calculate them, so one may still be lower.", "The ground state's Fermi level lies about 0.6 eV above a gap of about 0.4 eV, with 2 electrons between them for every 30 atoms, and about 0.4 eV below a gap of about 2.6 eV, with 2 holes between them for every 30 atoms."]}, "run_times": {"this_property": ["r²SCAN single point with electric field gradients, 2 runs (30 atoms): 34 s (144 k-points) and 37 s (240 k-points) on 16 vCPUs (Intel Xeon).", "r²SCAN single point (30 atoms, 240 k-points): 57 s on 16 vCPUs (Intel Xeon).", "Together these used 34 vCPU-minutes."]}}